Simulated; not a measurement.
{"material": "HfPd₃ on 6H-SiC(000-1)", "family": "contacts to silicon carbide", "design": {"semiconductor": "6H-SiC", "face": "(000-1)", "contact": "HfPd3"}, "name": "HfPd₃ on 6H-SiC(000-1)", "semiconductor": "6H-SiC", "semiconductor_face": "(000-1)", "contact": "HfPd3", "contact_structure": "relaxed from COD 1523506", "contact_space_group": "P6_3/mmc", "spin": "none, so any magnetic order is left out", "terminating_element": null, "segregated_element": null, "method": "Periodic cells of alternating semiconductor and contact, each with two interfaces and its own orientation of the contact, which takes the strain. The learned potential PET-MAD chose each cell's endings and arrangement. Our DFT code then relaxed all but the semiconductor's middle in r²SCAN (PAW, 480 eV). A barrier joins r²SCAN's Fermi level to the bulk's HSE06 band edges through the electrostatic potential in that middle, with spin–orbit coupling in the valence edge. It is the named face's, and the interface energy is the mean of that face's and the opposite one's. The interface energy is against the bulk semiconductor and the strained contact, whose strain energy is the learned potential's, at the chemical potentials given, which are in the middle of any range that is left free, and against the pure element for any added atoms. That with no reservoir has each cell at the potentials that favour it least, of those that the two crystals allow. A relaxation has settled once its forces are under 0.12 eV/Å and the next step promises under 0.03 eV, or once they are under 0.35 eV/Å and two steps have gained under 0.03 eV.", "check_against_measurements": {"summary": "This method failed its comparison with measurements on such contacts. Against 8 published barriers of cleanly laid or reacted contacts on bare 6H-SiC, it was 0.39 eV off (root mean square), and 0.18 eV too high on average. Seven more, on oxygen-covered 3C-SiC, were 0.71 eV too low. Over all 15, the difference between two contacts was 0.51 eV off, which is worse than the 0.41 eV of predicting none, and had the right sign in only 12 of 23 pairs that differ by 0.2 eV or more. Most compounds, and interface energies, are unchecked. The calculated gaps are 0.11 to 0.14 eV under the measured ones in Hara's thesis (Kyoto University). So these values are this method's, and aren't known to be a real contact's.", "properties": {}}, "notes": ["on this polar face the barrier is rough, as the potential's slope in the semiconductor's middle is followed in a straight line to the face", "every interface is clean and at 0 K; the search lets the outer 3 to 4 Å of each crystal mix, which for a reactive metal can take up most or all of the contact, as that may be only 11 Å thick", "the search is short and can miss the lowest arrangement, and the barriers have no image lowering or band bending", "the k-mesh is shifted to leave out the zone's centre, so states at a band's very edge aren't sampled; a negative barrier means that the Fermi level lies in the band, and its size is rough", "VASP supplied the band edges' small steps from the k-mesh to the true extrema, and the spin–orbit shift", "the search could add or remove outer atoms, so the element that meets the contact needn't be the one that usually ends this face"], "electron_barrier_eV": 1.05, "hole_barrier_eV": 1.86, "hse06_band_gap_eV": 2.91, "interface_energy_J_per_m2": 1.54, "interface_energy_with_no_reservoir_J_per_m2": 2.5, "values_are": "means over the cells", "cells_without_a_result": 0, "barrier_standard_error_eV": 0.19, "barrier_standard_error_is": "from the 0.27 eV by which such a contact's cells usually scatter", "chemical_potentials_against_the_elements_eV": {"Si": -0.36, "C": -0.36, "Hf": -1.78, "Pd": -0.59}, "cells": [{"contact_face": "(10-10)", "contact_strains_percent": [0.0, -5.2], "area_angstrom2": 49.2, "formula": "C54Hf8Pd30Si61", "electron_barrier_eV": 0.99, "hole_barrier_eV": 1.92, "interface_energy_J_per_m2": 1.8, "rough_electron_barrier_at_the_opposite_face_eV": 1.26, "k_mesh": [6, 4, 1], "largest_force_eV_per_angstrom": 0.068, "relaxation_settled": true, "thickest_mixed_layer_angstrom": 0.4, "contact_atoms": 38, "contact_atoms_over_3.6_angstrom_from_the_semiconductors": 20, "structure_from_the_learned_potential": {"lattice_angstrom": [[4.615, 2.664, 0.0], [-4.615, 7.993, 0.0], [-0.885, 3.301, 36.839]], "species": ["Pd", "Pd", "Hf", "Pd", "Pd", "Pd", "Pd", "Pd", "Si", "Pd", "Si", "Si", "Si", "Si", "Si", "Si", "C", "C", "C", "C", "C", "C", "Si", "Si", "Si", "Si", "Si", "Si", "C", "C", "C", "C", "C", "C", "Si", "Si", "Si", "Si", "Si", "Si", "C", "C", "C", "C", "C", "C", "Si", "Si", "Si", "Si", "Si", "Si", "C", "C", "C", "C", "C", "C", "Si", "Si", "Si", "Si", "Si", "Si", "C", "C", "C", "C", "C", "C", "Si", "Si", "Si", "Si", "Si", "Si", "C", "C", "C", "C", "C", "C", "Si", "Si", "Si", "Si", "Si", "Si", "C", "C", "C", "C", "C", "C", "Si", "Si", "Si", "Si", "Si", "Si", "C", "C", "C", "C", "C", "C", "Si", "Si", "Si", "Si", "Si", "Si", "C", "C", "C", "C", "C", "C", "Si", "Si", "Si", "Si", "Si", "Si", "Pd", "Pd", "Pd", "Pd", "Pd", "Pd", "Hf", "Pd", "Pd", "Hf", "Hf", "Pd", "Pd", "Pd", "Pd", "Hf", "Pd", "Pd", "Pd", "Pd", "Pd", "Pd", "Hf", "Pd", "Pd", "Hf", "Hf", "Pd", "Pd"], "cartesian_positions_angstrom": [[-1.095, 8.031, -14.559], [-3.441, 6.686, -14.502], [2.444, 4.608, -13.676], [0.076, 3.32, -13.564], [2.388, 2.052, -12.794], [-2.23, 4.649, -12.729], [0.085, 0.699, -12.742], [0.22, 5.819, -12.514], [-2.087, 7.13, -12.577], [-0.05, 8.583, -12.125], [1.481, 4.489, -10.513], [0.019, 1.743, -10.514], [-1.543, 4.46, -10.426], [3.056, 1.796, -10.417], [-3.031, 7.116, -10.34], [0.004, 7.059, -10.289], [-0.006, 3.533, -9.851], [3.052, 3.587, -9.839], [0.003, 8.899, -9.746], [1.54, 0.896, -9.754], [1.556, 6.218, -9.721], [-1.53, 6.197, -9.681], [0.006, 3.547, -7.922], [3.07, 3.57, -7.913], [1.537, 0.895, -7.869], [1.549, 6.213, -7.842], [-0.004, 8.885, -7.849], [-1.539, 6.209, -7.82], [1.541, 2.674, -7.273], [4.604, 2.676, -7.264], [-1.524, 2.666, -7.26], [0.008, 5.313, -7.247], [-1.541, 7.998, -7.237], [1.53, 7.991, -7.227], [-3.08, 5.329, -5.338], [-1.54, 7.997, -5.343], [-1.531, 2.663, -5.357], [0.005, 5.32, -5.349], [-0.004, 0.006, -5.358], [1.539, 2.671, -5.364], [-0.002, 8.887, -4.718], [1.536, 0.894, -4.726], [1.541, 6.213, -4.721], [-1.535, 6.216, -4.72], [3.075, 3.554, -4.724], [0.002, 3.549, -4.72], [0.0, 8.882, -2.831], [1.538, 0.888, -2.831], [1.538, 6.217, -2.831], [-1.538, 6.217, -2.831], [3.077, 3.553, -2.831], [0.0, 3.553, -2.831], [-1.538, 9.77, -2.204], [0.0, 1.776, -2.204], [0.0, 7.105, -2.204], [-3.077, 7.105, -2.204], [1.538, 4.441, -2.204], [-1.538, 4.441, -2.204], [-1.538, 9.77, -0.317], [0.0, 1.776, -0.317], [0.0, 7.105, -0.317], [-3.077, 7.105, -0.317], [1.538, 4.441, -0.317], [-1.538, 4.441, -0.317], [-3.077, 5.329, 0.307], [-1.538, 7.993, 0.307], [-1.538, 2.664, 0.307], [0.0, 5.329, 0.307], [0.0, 0.0, 0.307], [1.538, 2.664, 0.307], [-3.077, 5.329, 2.2], [-1.538, 7.993, 2.2], [-1.538, 2.664, 2.2], [0.0, 5.329, 2.2], [0.0, 0.0, 2.2], [1.538, 2.664, 2.2], [-1.538, 9.77, 2.831], [0.0, 1.776, 2.831], [0.0, 7.105, 2.831], [-3.077, 7.105, 2.831], [1.538, 4.441, 2.831], [-1.538, 4.441, 2.831], [-1.541, 9.769, 4.717], [-0.001, 1.774, 4.718], [0.003, 7.105, 4.716], [-3.077, 7.105, 4.717], [1.538, 4.436, 4.717], [-1.537, 4.438, 4.717], [-0.004, 8.884, 5.344], [1.536, 0.887, 5.352], [1.541, 6.209, 5.345], [-1.535, 6.217, 5.341], [3.077, 3.551, 5.351], [-0.0, 3.548, 5.353], [-1.536, 6.215, 7.221], [-0.009, 8.885, 7.226], [1.54, 6.203, 7.226], [3.082, 3.552, 7.235], [0.001, 3.547, 7.238], [1.536, 0.887, 7.238], [1.532, 7.986, 7.811], [1.548, 2.667, 7.867], [-0.002, 5.321, 7.866], [-1.543, 7.991, 7.866], [-1.534, 2.655, 7.888], [-0.003, 0.004, 7.887], [1.529, 7.984, 9.671], [1.555, 2.67, 9.752], [-0.004, 5.322, 9.76], [-1.543, 7.987, 9.76], [-1.529, 2.655, 9.789], [0.0, 0.006, 9.789], [-1.566, 6.198, 10.329], [0.006, 8.873, 10.349], [1.538, 6.219, 10.349], [0.016, 3.548, 10.399], [1.546, 0.898, 10.4], [3.082, 3.55, 10.479], [-1.919, 5.994, 12.171], [0.303, 8.729, 12.197], [1.565, 6.549, 12.196], [0.252, 3.302, 12.257], [1.453, 1.226, 12.258], [2.862, 3.418, 12.431], [-0.382, 6.876, 13.486], [1.413, 4.859, 13.797], [-1.234, 9.435, 13.808], [-3.213, 7.523, 13.834], [-1.236, 4.111, 13.837], [3.744, 3.93, 14.8], [1.304, 2.521, 15.036], [-1.888, 6.017, 15.731], [0.433, 7.362, 15.836], [0.348, 9.964, 16.583], [2.648, 5.976, 16.558], [0.355, 4.623, 16.47], [-1.972, 8.653, 16.493], [2.617, 3.285, 17.376], [0.328, 1.966, 17.412], [-0.792, 6.644, 18.145], [1.519, 7.996, 18.291], [-0.803, 3.984, 19.012], [-3.105, 7.979, 19.054], [1.496, 5.311, 19.007], [-0.81, 9.301, 19.05], [1.484, 2.641, 19.846], [3.8, 3.951, 19.841], [0.357, 7.335, 20.706], [-1.968, 5.997, 20.705], [-1.944, 8.652, 21.608], [0.316, 4.678, 21.518], [2.645, 5.987, 21.466], [0.365, 9.965, 21.564]]}, "structure_relaxed_in_r2scan": {"lattice_angstrom": [[4.615, 2.664, 0.0], [-4.615, 7.993, 0.0], [-0.528, 3.363, 36.802]], "species": ["Pd", "Pd", "Hf", "Pd", "Pd", "Pd", "Pd", "Pd", "Si", "Pd", "Si", "Si", "Si", "Si", "Si", "Si", "C", "C", "C", "C", "C", "C", "Si", "Si", "Si", "Si", "Si", "Si", "C", "C", "C", "C", "C", "C", "Si", "Si", "Si", "Si", "Si", "Si", "C", "C", "C", "C", "C", "C", "Si", "Si", "Si", "Si", "Si", "Si", "C", "C", "C", "C", "C", "C", "Si", "Si", "Si", "Si", "Si", "Si", "C", "C", "C", "C", "C", "C", "Si", "Si", "Si", "Si", "Si", "Si", "C", "C", "C", "C", "C", "C", "Si", "Si", "Si", "Si", "Si", "Si", "C", "C", "C", "C", "C", "C", "Si", "Si", "Si", "Si", "Si", "Si", "C", "C", "C", "C", "C", "C", "Si", "Si", "Si", "Si", "Si", "Si", "C", "C", "C", "C", "C", "C", "Si", "Si", "Si", "Si", "Si", "Si", "Pd", "Pd", "Pd", "Pd", "Pd", "Pd", "Hf", "Pd", "Pd", "Hf", "Hf", "Pd", "Pd", "Pd", "Pd", "Hf", "Pd", "Pd", "Pd", "Pd", "Pd", "Pd", "Hf", "Pd", "Pd", "Hf", "Hf", "Pd", "Pd"], "cartesian_positions_angstrom": [[-1.45, 7.966, -14.509], [-3.772, 6.615, -14.478], [2.018, 4.549, -13.57], [-0.324, 3.254, -13.569], [1.94, 2.028, -12.658], [-2.588, 4.572, -12.709], [-0.319, 0.636, -12.742], [-0.2, 5.791, -12.533], [-2.448, 7.062, -12.539], [-0.396, 8.548, -12.146], [1.549, 4.492, -10.566], [0.079, 1.774, -10.52], [-1.497, 4.48, -10.463], [3.087, 1.796, -10.377], [-2.995, 7.122, -10.277], [0.039, 7.054, -10.32], [0.037, 3.554, -9.853], [3.112, 3.587, -9.837], [0.044, 8.893, -9.748], [1.575, 0.905, -9.722], [1.601, 6.228, -9.746], [-1.491, 6.205, -9.666], [0.032, 3.555, -7.936], [3.104, 3.571, -7.916], [1.563, 0.902, -7.851], [1.578, 6.22, -7.869], [0.021, 8.881, -7.844], [-1.506, 6.208, -7.817], [1.567, 2.682, -7.264], [4.632, 2.673, -7.251], [-1.498, 2.671, -7.261], [0.04, 5.319, -7.242], [-1.515, 7.998, -7.225], [1.558, 7.992, -7.222], [-3.065, 5.328, -5.339], [-1.525, 7.997, -5.34], [-1.517, 2.666, -5.363], [0.022, 5.322, -5.353], [0.009, 0.006, -5.353], [1.553, 2.675, -5.364], [0.012, 8.887, -4.712], [1.548, 0.895, -4.722], [1.554, 6.215, -4.717], [-1.523, 6.216, -4.716], [3.087, 3.557, -4.721], [0.014, 3.552, -4.717], [0.0, 8.882, -2.831], [1.538, 0.888, -2.831], [1.538, 6.217, -2.831], [-1.538, 6.217, -2.831], [3.077, 3.553, -2.831], [0.0, 3.553, -2.831], [-1.538, 9.77, -2.204], [0.0, 1.776, -2.204], [0.0, 7.105, -2.204], [-3.077, 7.105, -2.204], [1.538, 4.441, -2.204], [-1.538, 4.441, -2.204], [-1.538, 9.77, -0.317], [0.0, 1.776, -0.317], [0.0, 7.105, -0.317], [-3.077, 7.105, -0.317], [1.538, 4.441, -0.317], [-1.538, 4.441, -0.317], [-3.077, 5.329, 0.307], [-1.538, 7.993, 0.307], [-1.538, 2.664, 0.307], [0.0, 5.329, 0.307], [0.0, 0.0, 0.307], [1.538, 2.664, 0.307], [-3.077, 5.329, 2.2], [-1.538, 7.993, 2.2], [-1.538, 2.664, 2.2], [0.0, 5.329, 2.2], [0.0, 0.0, 2.2], [1.538, 2.664, 2.2], [-1.538, 9.77, 2.831], [0.0, 1.776, 2.831], [0.0, 7.105, 2.831], [-3.077, 7.105, 2.831], [1.538, 4.441, 2.831], [-1.538, 4.441, 2.831], [-1.541, 9.771, 4.718], [-0.0, 1.776, 4.719], [0.003, 7.107, 4.717], [-3.076, 7.107, 4.718], [1.539, 4.438, 4.718], [-1.537, 4.44, 4.718], [-0.004, 8.887, 5.343], [1.536, 0.889, 5.352], [1.541, 6.211, 5.343], [-1.534, 6.219, 5.339], [3.078, 3.553, 5.348], [0.0, 3.551, 5.352], [-1.535, 6.219, 7.223], [-0.009, 8.889, 7.229], [1.541, 6.206, 7.229], [3.084, 3.557, 7.236], [0.001, 3.552, 7.242], [1.538, 0.889, 7.242], [1.534, 7.991, 7.805], [1.551, 2.672, 7.861], [-0.002, 5.327, 7.864], [-1.541, 7.993, 7.864], [-1.532, 2.657, 7.883], [-0.003, 0.009, 7.883], [1.532, 7.99, 9.664], [1.555, 2.674, 9.747], [-0.003, 5.327, 9.766], [-1.542, 7.992, 9.765], [-1.53, 2.657, 9.795], [-0.002, 0.011, 9.794], [-1.566, 6.202, 10.336], [0.008, 8.879, 10.34], [1.54, 6.226, 10.34], [0.019, 3.552, 10.392], [1.547, 0.905, 10.391], [3.082, 3.556, 10.49], [-1.94, 5.986, 12.17], [0.294, 8.69, 12.182], [1.52, 6.571, 12.181], [0.268, 3.32, 12.254], [1.471, 1.238, 12.253], [2.849, 3.42, 12.444], [-0.424, 6.861, 13.501], [1.4, 4.879, 13.794], [-1.229, 9.431, 13.798], [-3.209, 7.511, 13.793], [-1.254, 4.128, 13.795], [3.765, 3.952, 14.775], [1.34, 2.551, 15.074], [-1.92, 6.002, 15.711], [0.394, 7.342, 15.844], [0.335, 9.951, 16.54], [2.627, 5.981, 16.53], [0.327, 4.62, 16.485], [-1.994, 8.637, 16.498], [2.602, 3.283, 17.385], [0.311, 1.961, 17.422], [-0.819, 6.637, 18.157], [1.502, 7.984, 18.281], [-0.82, 3.982, 19.034], [-3.124, 7.969, 19.057], [1.479, 5.308, 19.024], [-0.827, 9.294, 19.045], [1.478, 2.642, 19.842], [3.786, 3.959, 19.836], [0.34, 7.312, 20.685], [-1.994, 5.968, 20.688], [-1.966, 8.614, 21.588], [0.302, 4.676, 21.565], [2.631, 5.978, 21.507], [0.339, 9.938, 21.56]]}}, {"contact_face": "(0001)", "contact_strains_percent": [-5.2, -5.2], "area_angstrom2": 24.6, "formula": "C24Hf6Pd21Si27", "electron_barrier_eV": 1.11, "hole_barrier_eV": 1.8, "interface_energy_J_per_m2": 1.28, "rough_electron_barrier_at_the_opposite_face_eV": 1.06, "k_mesh": [6, 6, 1], "largest_force_eV_per_angstrom": 0.06, "relaxation_settled": true, "thickest_mixed_layer_angstrom": 0.0, "contact_atoms": 27, "contact_atoms_over_3.6_angstrom_from_the_semiconductors": 20, "structure_from_the_learned_potential": {"lattice_angstrom": [[4.615, 2.664, 0.0], [-4.615, 2.664, 0.0], [0.002, -1.775, 38.411]], "species": ["Hf", "Pd", "Pd", "Pd", "Hf", "Pd", "Pd", "Pd", "Si", "Si", "Si", "C", "C", "C", "Si", "Si", "Si", "C", "C", "C", "Si", "Si", "Si", "C", "C", "C", "Si", "Si", "Si", "C", "C", "C", "Si", "Si", "Si", "C", "C", "C", "Si", "Si", "Si", "C", "C", "C", "Si", "Si", "Si", "C", "C", "C", "Si", "Si", "Si", "C", "C", "C", "Si", "Si", "Si", "Pd", "Pd", "Pd", "Pd", "Pd", "Pd", "Hf", "Hf", "Pd", "Pd", "Pd", "Pd", "Pd", "Pd", "Hf", "Hf", "Pd", "Pd", "Pd"], "cartesian_positions_angstrom": [[-3.094, 3.551, -15.207], [1.522, 3.54, -15.118], [3.84, 2.226, -15.119], [-0.796, 2.228, -15.117], [3.06, 3.551, -12.795], [-1.54, 3.586, -12.715], [0.714, 2.217, -12.715], [0.774, 4.855, -12.713], [-1.544, 4.361, -10.411], [0.075, 1.813, -10.411], [-3.143, 1.826, -10.412], [3.077, 3.555, -9.906], [0.001, 3.555, -9.708], [-3.076, 3.555, -9.7], [3.077, 3.555, -7.914], [0.001, 3.554, -7.841], [-3.076, 3.554, -7.839], [1.551, 2.673, -7.252], [4.603, 2.672, -7.253], [-1.538, 2.653, -7.252], [-1.536, 2.658, -5.35], [-0.007, 0.005, -5.352], [1.546, 2.669, -5.351], [1.539, 0.888, -4.728], [-1.538, 0.888, -4.714], [0.001, 3.554, -4.727], [1.538, 0.888, -2.831], [-1.538, 0.888, -2.831], [0.0, 3.553, -2.831], [0.0, 1.776, -2.204], [1.538, 4.441, -2.204], [-1.538, 4.441, -2.204], [0.0, 1.776, -0.317], [1.538, 4.441, -0.317], [-1.538, 4.441, -0.317], [-1.538, 2.664, 0.307], [0.0, 0.0, 0.307], [1.538, 2.664, 0.307], [-1.538, 2.664, 2.2], [0.0, 0.0, 2.2], [1.538, 2.664, 2.2], [0.0, 1.776, 2.831], [1.538, 4.441, 2.831], [-1.538, 4.441, 2.831], [-0.0, 1.774, 4.717], [1.538, 4.439, 4.713], [-1.539, 4.439, 4.712], [1.541, 0.884, 5.349], [-1.541, 0.884, 5.349], [-0.001, 3.554, 5.349], [-0.002, 3.554, 7.233], [-3.073, 3.548, 7.233], [3.073, 3.546, 7.233], [1.533, 2.663, 7.86], [-1.538, 2.657, 7.861], [0.002, 0.001, 7.861], [1.24, 2.5, 9.722], [-1.249, 2.481, 9.723], [0.013, 0.336, 9.723], [2.764, 3.369, 11.218], [0.004, 3.91, 11.22], [-2.764, 3.364, 11.222], [1.514, 1.853, 13.628], [-0.841, 3.061, 13.628], [-0.71, 0.418, 13.634], [-3.088, 1.776, 13.815], [3.061, 1.775, 15.898], [0.742, 3.096, 16.103], [-1.534, 1.773, 16.104], [0.75, 0.462, 16.107], [-0.787, 0.441, 18.463], [1.53, 1.778, 18.464], [-0.785, 3.114, 18.466], [-3.091, 1.777, 18.509], [-0.013, 1.777, 20.804], [2.299, 3.094, 20.884], [-0.031, 4.446, 20.885], [-2.311, 3.124, 20.885]]}, "structure_relaxed_in_r2scan": {"lattice_angstrom": [[4.615, 2.664, 0.0], [-4.615, 2.664, 0.0], [-0.006, -1.774, 38.362]], "species": ["Hf", "Pd", "Pd", "Pd", "Hf", "Pd", "Pd", "Pd", "Si", "Si", "Si", "C", "C", "C", "Si", "Si", "Si", "C", "C", "C", "Si", "Si", "Si", "C", "C", "C", "Si", "Si", "Si", "C", "C", "C", "Si", "Si", "Si", "C", "C", "C", "Si", "Si", "Si", "C", "C", "C", "Si", "Si", "Si", "C", "C", "C", "Si", "Si", "Si", "C", "C", "C", "Si", "Si", "Si", "Pd", "Pd", "Pd", "Pd", "Pd", "Pd", "Hf", "Hf", "Pd", "Pd", "Pd", "Pd", "Pd", "Pd", "Hf", "Hf", "Pd", "Pd", "Pd"], "cartesian_positions_angstrom": [[-3.081, 3.553, -15.159], [1.536, 3.542, -15.089], [3.852, 2.23, -15.088], [-0.783, 2.228, -15.089], [3.073, 3.555, -12.67], [-1.524, 3.59, -12.736], [0.724, 2.221, -12.732], [0.784, 4.85, -12.731], [-1.547, 4.354, -10.418], [0.073, 1.817, -10.414], [-3.156, 1.824, -10.415], [3.072, 3.554, -9.912], [-0.005, 3.553, -9.695], [-3.081, 3.553, -9.694], [3.074, 3.553, -7.922], [-0.003, 3.553, -7.842], [-3.079, 3.553, -7.843], [1.548, 2.672, -7.246], [4.6, 2.673, -7.246], [-1.541, 2.65, -7.246], [-1.54, 2.656, -5.351], [-0.01, 0.005, -5.351], [1.545, 2.67, -5.352], [1.537, 0.889, -4.726], [-1.54, 0.889, -4.711], [-0.001, 3.553, -4.724], [1.538, 0.888, -2.831], [-1.538, 0.888, -2.831], [0.0, 3.553, -2.831], [0.0, 1.776, -2.204], [1.538, 4.441, -2.204], [-1.538, 4.441, -2.204], [0.0, 1.776, -0.317], [1.538, 4.441, -0.317], [-1.538, 4.441, -0.317], [-1.538, 2.664, 0.307], [0.0, 0.0, 0.307], [1.538, 2.664, 0.307], [-1.538, 2.664, 2.2], [0.0, 0.0, 2.2], [1.538, 2.664, 2.2], [0.0, 1.776, 2.831], [1.538, 4.441, 2.831], [-1.538, 4.441, 2.831], [-0.001, 1.776, 4.721], [1.537, 4.441, 4.718], [-1.539, 4.441, 4.716], [1.54, 0.887, 5.346], [-1.542, 0.886, 5.347], [-0.002, 3.556, 5.347], [-0.003, 3.555, 7.236], [-3.076, 3.549, 7.235], [3.071, 3.548, 7.236], [1.53, 2.662, 7.861], [-1.539, 2.658, 7.862], [-0.0, 0.002, 7.862], [1.217, 2.5, 9.721], [-1.243, 2.468, 9.723], [0.014, 0.357, 9.721], [2.736, 3.36, 11.223], [-0.005, 3.939, 11.22], [-2.745, 3.361, 11.226], [1.516, 1.848, 13.615], [-0.835, 3.053, 13.608], [-0.702, 0.416, 13.613], [-3.084, 1.772, 13.788], [3.072, 1.774, 15.888], [0.747, 3.09, 16.102], [-1.526, 1.771, 16.103], [0.754, 0.464, 16.103], [-0.782, 0.438, 18.462], [1.536, 1.776, 18.463], [-0.782, 3.115, 18.462], [-3.087, 1.776, 18.471], [-0.009, 1.779, 20.826], [2.308, 3.091, 20.871], [-0.031, 4.445, 20.871], [-2.305, 3.129, 20.872]]}}], "notes_on_the_results": {"notes": ["the search could add or remove atoms at the chemical potentials given, as if from a reservoir, and the interface energy includes what that gained; had the two crystals been their only source, with pure elements left over, the same cells would give 2.50 J/m², or less if those elements reacted in turn"]}, "run_times": ["structure search with the learned potential PET-MAD, 2 runs (78 to 153 atoms): 597 to 935 s each on 16 vCPUs (AMD EPYC).", "r²SCAN relaxation in our DFT code, 2 runs (78 to 153 atoms): 120 to 308 s each on 16 vCPUs (AMD EPYC, Intel Xeon).", "r²SCAN single point in our DFT code (153 atoms): 781 s on 16 vCPUs (Intel Xeon).", "r²SCAN single point in our DFT code (78 atoms): 92 s on 16 vCPUs (AMD EPYC)."]}